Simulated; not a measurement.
{"formula": "KLiCoCl4", "space_group": "P2_1/m", "property": "magnetic ground state among collinear orders", "method": {"name": "r²SCAN+U+rVV10 (U = 2.3 eV on Co)", "program": "dft", "known_error": "On oxides and halides with a U in our tests, it told rightly whether a magnet has a net moment or is an antiferromagnet in 158 of 184, missed measured ordered moments by 0.3 μB on average, and gave an order to 10 of 11 that really have none. Its competing phases and elements may have used any of our builds. Put on one zero, their energies agreed within 0.13 meV per atom in nine of ten, but about one magnetic run in fifty ended in another state."}, "notes": ["The moments are spins alone, and a site's is that within a sphere whose radius is about 0.4 of its atom's shortest bond.", "A label such as Cl1 counts that element's sites, in the structure's order.", "In our tests on five chlorides and bromides, the gap in r²SCAN with a U was up to 1.5 eV too narrow."], "caution": "Some of these results are doubtful; see the notes after them.", "structure": {"cell": {"a": 6.138, "b": 6.948, "c": 8.204, "beta": 104.01}, "sites": [["K", "2e", 0.227, 0.25, 0.0744], ["Li", "2e", 0.288, 0.25, 0.6428], ["Co", "2e", 0.7959, 0.25, 0.6672], ["Cl", "2e", 0.5032, 0.25, 0.4392], ["Cl", "2e", 0.6157, 0.25, 0.883], ["Cl", "4f", 0.0508, 0.0057, 0.7227]], "relaxed_in": "r²SCAN+U+rVV10 (U = 2.3 eV on Co)", "starting_structure": "a calculated one from the Alexandria database"}, "values": {"magnetic_order": "antiferromagnetic", "kind_of_order_is_decided_in_this_method": true, "net_moment_μB_per_formula_unit": 0.0, "site_moments_μB": {"Co": [2.57, -2.57], "Cl1": [0.04, -0.04], "Cl2": [0.05, -0.05], "Cl3": [0.05, -0.05]}, "list_of_orders": [{"order": "the ground state's order (spins opposed in all of the Co–Co pairs at 5.29 Å, all at 5.40 Å, none at 6.14 Å and all at 6.44 Å)", "energy_meV_per_magnetic_atom": -1.4}, {"order": "spins opposed in all of the Co–Co pairs at 5.29 Å, all at 5.40 Å, none at 6.14 Å and none at 6.44 Å", "energy_meV_per_magnetic_atom": -1.0}, {"order": "spins opposed in half of the Co–Co pairs at 5.29 Å, half at 5.40 Å, all at 6.14 Å and half at 6.44 Å", "energy_meV_per_magnetic_atom": -1.0}, {"order": "spins opposed in half of the Co–Co pairs at 5.29 Å, half at 5.40 Å, none at 6.14 Å and half at 6.44 Å", "energy_meV_per_magnetic_atom": -1.0}, {"order": "parallel spins", "energy_meV_per_magnetic_atom": 0}]}, "ground_state": {"method": "r²SCAN+U+rVV10", "program": "dft", "energy_above_hull_meV_per_atom": 67}, "notes_on_the_results": {"notes": ["By their coarse meshes of k-points, the list's energies can be several meV off.", "Spins are opposed in all of the Co–Co pairs at 5.29 Å and in all at 5.40 Å. The spins form alternating (010) layers, 3.5 Å apart.", "This is the lowest state found from 16 collinear starts. The list's distances and energies, per Co, are from rougher runs with fewer k-points, on the structure relaxed from parallel spins. With the full k-points, and relaxed only where that promised a gain, this state lies 1.4 meV per Co below parallel spins. Relaxing this order promised next to no gain, so its structure is the one to which the parallel start relaxed. The list leaves out further states, from −0.9 up.", "The electrons with a U may settle in several states, and this is the lowest that a search found in this cell."]}}